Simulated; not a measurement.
{"series": "Wet etching of Si(CH₂OH)(OH)₂–OSiH₃, with 3 further water molecules", "what_changes": "the etchant", "about": "These values are gathered from the members' own records, and the series may have further members that aren't given here. A pair of members is compared in the methods that have both. The methods disagree on it if two put it in opposite orders, each by more than any stated margin, and it's otherwise too close to tell if one is within that margin. Signs are counted likewise. A percentage is null where the mean size is within the margin. Agreement between methods doesn't show that they're right.", "quantities": [{"quantity": "the free-energy barrier at 25 °C, in kJ/mol, as the largest rise from the separate reactants, their complex or an intermediate", "methods_and_checks": ["Each cluster is a free molecule, whose name gives the bond that breaks after a dash, or as atoms 1 and 2 of its SMILES, and one step's rate isn't a film's etch rate. The functionals' values are def2-TZVPD single points by PySCF 2.15.1, in SMD water unless another continuum is named, on B3LYP-D4's structures, which a learned potential proposed, and with B3LYP-D4's vibrations. Any CCSD(T) is Psi4 1.11's DLPNO, with MP2's correction to the basis limit and ωB97M-V's solvation. The separate reactants are the cluster alone, and the etchant with its waters, each at 1 mol/L but for water, which is pure. Every method's barrier is along the path whose top is the lowest found by ωB97M-V, though it may start from a minimum beside that path, and every method's highest free energy is on that same path, which needn't be the lowest by the other methods. These calculations missed their check against measurements. ωB97M-V's barriers are 13 kJ/mol (17%) off on average for molecules in water, and order 49 of 53 clearly different pairs rightly, but its differences are about as far off as the measured ones are large. Against films' etch rates it's 27 kJ/mol (30%) off for Si, Ge and their compounds, and 44 (54%) too low for metals' oxides. It orders only 24 of 35 clear pairs of films rightly, and wrongly makes nitride faster than silica in dilute HF, and Ge slower than Si in H₂O₂.", {"for": ["OH⁻", "H₃O⁺ (hydrolysis)", "water, helped by H₃PO₄"], "about": "Water's own path also runs in such a bath, so a barrier above water's doesn't mean that this etchant slows the step."}, {"for": ["H₃O⁺ (hydrolysis)"], "about": "H₃O⁺ has to stay beside the bond, and one of its own few waters attacks, so its barrier is probably higher than in a bath. "}, {"for": ["HF with H₃O⁺"], "about": "The etchant's parts start together, and the cost of bringing them together from a dilute bath is left out."}], "members": [{"member": "water", "note": "Associative.", "ωB97M-V": 81.2, "PBE0-D3(BJ)": 73.6, "r²SCAN-D4": 64.7, "LC-ωPBE-D3(BJ)": 80.0, "ωB97M-V in C-PCM": 85.5}, {"member": "OH⁻", "note": "Associative.", "ωB97M-V": 47.6, "PBE0-D3(BJ)": 52.7, "r²SCAN-D4": 49.5, "LC-ωPBE-D3(BJ)": 52.0, "ωB97M-V in C-PCM": 46.7}, {"member": "H₃O⁺ (hydrolysis)", "note": "Associative.", "PBE0-D3(BJ)": 81.2, "r²SCAN-D4": 76.6, "LC-ωPBE-D3(BJ)": 81.5, "ωB97M-V in C-PCM": 75.3}, {"member": "HF", "note": "Associative.", "ωB97M-V": 51.3, "PBE0-D3(BJ)": 49.6, "r²SCAN-D4": 39.0, "LC-ωPBE-D3(BJ)": 54.2, "ωB97M-V in C-PCM": 63.5}, {"member": "F⁻", "note": "Associative.", "ωB97M-V": 54.7, "PBE0-D3(BJ)": 52.0, "r²SCAN-D4": 43.2, "LC-ωPBE-D3(BJ)": 65.1, "CCSD(T)": 56.5, "ωB97M-V in C-PCM": 50.4}, {"member": "HF₂⁻", "note": "Associative.", "ωB97M-V": 50.8, "PBE0-D3(BJ)": 52.2, "r²SCAN-D4": 40.1, "LC-ωPBE-D3(BJ)": 58.7, "ωB97M-V in C-PCM": 44.2}, {"member": "HF with H₃O⁺", "note": "Associative. Its zero leaves out the coming together of HF and H₃O⁺ from a dilute bath, whose free energy is +21 kJ/mol by ωB97M-V at 1 mol/L, from three waters round each.", "ωB97M-V": 47.3, "PBE0-D3(BJ)": 46.8, "r²SCAN-D4": 40.1, "LC-ωPBE-D3(BJ)": 49.7, "ωB97M-V in C-PCM": 53.3}, {"member": "H₃PO₄", "note": "Associative.", "ωB97M-V": 64.2, "PBE0-D3(BJ)": 59.7, "r²SCAN-D4": 57.3, "LC-ωPBE-D3(BJ)": 63.6, "ωB97M-V in C-PCM": 61.6}, {"member": "water, helped by H₃PO₄", "note": "Associative. Its record lists a doubt.", "ωB97M-V": 76.1, "PBE0-D3(BJ)": 68.6, "r²SCAN-D4": 64.4, "LC-ωPBE-D3(BJ)": 70.0, "ωB97M-V in C-PCM": 77.4}]}, {"quantity": "the path's highest free energy above the separate reactants at 25 °C, in kJ/mol", "methods_and_checks": ["Each cluster is a free molecule, whose name gives the bond that breaks after a dash, or as atoms 1 and 2 of its SMILES, and one step's rate isn't a film's etch rate. The functionals' values are def2-TZVPD single points by PySCF 2.15.1, in SMD water unless another continuum is named, on B3LYP-D4's structures, which a learned potential proposed, and with B3LYP-D4's vibrations. Any CCSD(T) is Psi4 1.11's DLPNO, with MP2's correction to the basis limit and ωB97M-V's solvation. The separate reactants are the cluster alone, and the etchant with its waters, each at 1 mol/L but for water, which is pure. Every method's barrier is along the path whose top is the lowest found by ωB97M-V, though it may start from a minimum beside that path, and every method's highest free energy is on that same path, which needn't be the lowest by the other methods. These calculations missed their check against measurements. ωB97M-V's barriers are 13 kJ/mol (17%) off on average for molecules in water, and order 49 of 53 clearly different pairs rightly, but its differences are about as far off as the measured ones are large. Against films' etch rates it's 27 kJ/mol (30%) off for Si, Ge and their compounds, and 44 (54%) too low for metals' oxides. It orders only 24 of 35 clear pairs of films rightly, and wrongly makes nitride faster than silica in dilute HF, and Ge slower than Si in H₂O₂.", {"for": ["OH⁻", "H₃O⁺ (hydrolysis)", "water, helped by H₃PO₄"], "about": "Water's own path also runs in such a bath, so a barrier above water's doesn't mean that this etchant slows the step."}, {"for": ["H₃O⁺ (hydrolysis)"], "about": "H₃O⁺ has to stay beside the bond, and one of its own few waters attacks, so its barrier is probably higher than in a bath. "}, {"for": ["HF with H₃O⁺"], "about": "The etchant's parts start together, and the cost of bringing them together from a dilute bath is left out."}], "members": [{"member": "water", "ωB97M-V": 81.2, "PBE0-D3(BJ)": 73.6, "r²SCAN-D4": 64.7, "LC-ωPBE-D3(BJ)": 80.0, "ωB97M-V in C-PCM": 85.5}, {"member": "OH⁻", "ωB97M-V": 29.9, "PBE0-D3(BJ)": 31.4, "r²SCAN-D4": 24.2, "LC-ωPBE-D3(BJ)": 38.2, "ωB97M-V in C-PCM": 24.0}, {"member": "H₃O⁺ (hydrolysis)", "PBE0-D3(BJ)": 81.2, "r²SCAN-D4": 76.6, "LC-ωPBE-D3(BJ)": 81.5, "ωB97M-V in C-PCM": 75.3}, {"member": "HF", "ωB97M-V": 51.3, "PBE0-D3(BJ)": 49.6, "r²SCAN-D4": 39.0, "LC-ωPBE-D3(BJ)": 54.2, "ωB97M-V in C-PCM": 63.5}, {"member": "F⁻", "ωB97M-V": 54.7, "PBE0-D3(BJ)": 52.0, "r²SCAN-D4": 43.2, "LC-ωPBE-D3(BJ)": 65.1, "CCSD(T)": 56.5, "ωB97M-V in C-PCM": 50.4}, {"member": "HF₂⁻", "ωB97M-V": 50.8, "PBE0-D3(BJ)": 52.2, "r²SCAN-D4": 40.1, "LC-ωPBE-D3(BJ)": 58.7, "ωB97M-V in C-PCM": 44.2}, {"member": "HF with H₃O⁺", "ωB97M-V": 47.3, "PBE0-D3(BJ)": 46.8, "r²SCAN-D4": 40.1, "LC-ωPBE-D3(BJ)": 49.7, "ωB97M-V in C-PCM": 53.3}, {"member": "H₃PO₄", "ωB97M-V": 64.2, "PBE0-D3(BJ)": 59.7, "r²SCAN-D4": 55.6, "LC-ωPBE-D3(BJ)": 63.6, "ωB97M-V in C-PCM": 61.6}, {"member": "water, helped by H₃PO₄", "ωB97M-V": 76.1, "PBE0-D3(BJ)": 66.0, "r²SCAN-D4": 59.4, "LC-ωPBE-D3(BJ)": 70.0, "ωB97M-V in C-PCM": 77.4}]}, {"quantity": "the free energy of the whole reaction with the neutral reagent, between separate molecules with no explicit water at 25 °C, in kJ/mol", "methods_and_checks": ["Each cluster is a free molecule, whose name gives the bond that breaks after a dash, or as atoms 1 and 2 of its SMILES, and one step's rate isn't a film's etch rate. The functionals' values are def2-TZVPD single points by PySCF 2.15.1, in SMD water unless another continuum is named, on B3LYP-D4's structures, which a learned potential proposed, and with B3LYP-D4's vibrations. Any CCSD(T) is Psi4 1.11's DLPNO, with MP2's correction to the basis limit and ωB97M-V's solvation. The separate reactants are the cluster alone, and the etchant with its waters, each at 1 mol/L but for water, which is pure.", "Against eight measured equilibria, ωB97M-V's net reactions are 28 kJ/mol (109%) too favourable for the four in which HF replaces a borate's OH, and 6 (47%) off on average for the rest.", {"for": ["HF"], "about": "Against the NBS tables (Wagman et al., J. Phys. Chem. Ref. Data 11, Suppl. 2, 1982), ωB97M-V in SMD hydrates a lone HF 14 kJ/mol (43%) too weakly, and a water 4 kJ/mol (16%) too strongly, which by itself makes the side with HF too high."}], "members": [{"member": "water", "ωB97M-V": 6.1, "PBE0-D3(BJ)": 6.2, "r²SCAN-D4": 5.3, "LC-ωPBE-D3(BJ)": 8.1, "CCSD(T)": 8.3, "ωB97M-V in C-PCM": 6.9}, {"member": "HF", "ωB97M-V": -31.3, "PBE0-D3(BJ)": -29.9, "r²SCAN-D4": -34.0, "LC-ωPBE-D3(BJ)": -28.5, "CCSD(T)": -29.3, "ωB97M-V in C-PCM": -28.1}, {"member": "H₃PO₄", "ωB97M-V": -0.2, "PBE0-D3(BJ)": -3.6, "r²SCAN-D4": -2.8, "LC-ωPBE-D3(BJ)": -1.9, "CCSD(T)": 0.5, "ωB97M-V in C-PCM": -0.4}], "agreement": {"margin": 4.0, "all methods": {"on_each_member's_sign": {"agree": 2, "disagree": 0, "too_close_to_tell": 1}, "on_each_pair's_order": {"agree": 3, "disagree": 0}}, "PBE0-D3(BJ) against ωB97M-V": {"on_each_member's_sign": {"agree": 2, "disagree": 0, "too_close_to_tell": 1}, "on_each_pair's_order": {"agree": 3, "disagree": 0}, "mean_difference": -0.633, "mean_absolute_difference_as_percent_of_the_mean_size": 13.0, "mean_absolute_difference_in_changes_between_members_as_percent_of_their_mean_size": 12.8}, "r²SCAN-D4 against ωB97M-V": {"on_each_member's_sign": {"agree": 2, "disagree": 0, "too_close_to_tell": 1}, "on_each_pair's_order": {"agree": 3, "disagree": 0}, "mean_difference": -2.03, "mean_absolute_difference_as_percent_of_the_mean_size": 16.2, "mean_absolute_difference_in_changes_between_members_as_percent_of_their_mean_size": 5.1}, "LC-ωPBE-D3(BJ) against ωB97M-V": {"on_each_member's_sign": {"agree": 2, "disagree": 0, "too_close_to_tell": 1}, "on_each_pair's_order": {"agree": 3, "disagree": 0}, "mean_difference": 1.03, "mean_absolute_difference_as_percent_of_the_mean_size": 17.3, "mean_absolute_difference_in_changes_between_members_as_percent_of_their_mean_size": 12.0}, "CCSD(T) against ωB97M-V": {"on_each_member's_sign": {"agree": 2, "disagree": 0, "too_close_to_tell": 1}, "on_each_pair's_order": {"agree": 3, "disagree": 0}, "mean_difference": 1.63, "mean_absolute_difference_as_percent_of_the_mean_size": 13.0, "mean_absolute_difference_in_changes_between_members_as_percent_of_their_mean_size": 4.0}, "ωB97M-V in C-PCM against ωB97M-V": {"on_each_member's_sign": {"agree": 2, "disagree": 0, "too_close_to_tell": 1}, "on_each_pair's_order": {"agree": 3, "disagree": 0}, "mean_difference": 1.27, "mean_absolute_difference_as_percent_of_the_mean_size": 11.2, "mean_absolute_difference_in_changes_between_members_as_percent_of_their_mean_size": 9.1}}}]}